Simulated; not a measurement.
{"formula": "Hf3Pt12Ga", "space_group": "P4/mmm", "property": "plasma frequency and Fermi velocity", "method": {"name": "r²SCAN", "program": "The DFT code and BoltzTraP2 26.3.1", "known_error": "In our tests on 28 metals, its plasma frequencies missed the measured ones by 13% in the median and were mostly too high, most of all in the magnets Fe and FeSn, at 1.7 and 2.6 times the measured."}, "notes": ["BoltzTraP2 interpolated the bands from 546 irreducible k-points. The sums over the Fermi surface are at 300 K, without spin–orbit coupling. The plasma frequency is Drude's, unscreened. All electrons are taken to have one mean free path λ, which isn't calculated. Correlations that make electrons heavier are left out."], "structure": {"cell": {"a": 3.989, "c": 15.892}, "sites": [["Hf", "1a", 0, 0, 0], ["Hf", "2g", 0, 0, 0.255], ["Pt", "1c", 0.5, 0.5, 0], ["Pt", "1d", 0.5, 0.5, 0.5], ["Pt", "2h", 0.5, 0.5, 0.2521], ["Pt", "4i", 0, 0.5, 0.1262], ["Pt", "4i", 0, 0.5, 0.3775], ["Ga", "1b", 0, 0, 0.5]], "relaxed_in": "r²SCAN", "starting_structure": "a calculated one from the Alexandria database"}, "values": {"plasma_frequency_eV": 2.45, "rms_fermi_velocity_1e5_m_per_s": 3.56, "resistivity_times_mean_free_path_1e-16_ohm_m2": 32.3, "lowest_plasma_frequency_eV": 2.14, "highest_plasma_frequency_eV": 2.6, "resistivity_times_mean_free_path_along_best_axis_1e-16_ohm_m2": 29.4, "resistivity_times_mean_free_path_along_worst_axis_1e-16_ohm_m2": 40.4}, "ground_state": {"method": "r²SCAN", "program": "dft", "energy_above_hull_meV_per_atom": 0, "magnetic_order": "none"}, "notes_on_the_results": {"notes": ["The plasma frequency is 2.60 eV in the ab plane and 2.14 along c, with a root mean square of 2.45. On their own k-mesh, these sums have 0.29 states per eV and atom at the Fermi level.", "The resistivity times λ is 29.4 × 10⁻¹⁶ Ω m² in the ab plane and 40.4 along c, with a harmonic mean of 32.3."]}, "run_times": {"this_property": ["r²SCAN single point with band energies, 7 runs (16 atoms, 196 k-points): from 11 s (bands at 40 k-points) to 52 s (bands at 320 k-points) on 16 vCPUs, summing to 4.1 min.", "BoltzTraP2, band interpolation and Boltzmann transport, 4 runs (16 atoms, 11 bands): from 4 s (40 irreducible k-points) to 6 s (207 irreducible k-points) on 4 vCPUs, summing to 19 s.", "Together these used 67 vCPU-minutes."]}}